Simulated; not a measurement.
{"formula": "Tl4TeSe4", "space_group": "C2/m", "property": "orbital make-up of the electronic states", "method": {"name": "r²SCAN+rVV10, with Löwdin's projections of the states", "program": "our DFT code", "known_error": "In our tests on 61 crystals, our DFT code and VASP agreed within 0.05 eV on a centre and 1 point on a share nine times in ten, but another choice of orbitals often changes a share by 10 to 60% of itself, and typically moves a centre by 0.1 eV, or by 0.3 for an early metal's d and 0.7 for a metal's p."}, "notes": ["Our DFT code projects the states on free atoms' orbitals, made orthogonal by Löwdin's method, and our own script averages over energy, so counts and shares are approximate.", "A shell's centre is the mean energy of the middle 80% of its filled states, over all its element's atoms, and its marks are the means around their 10% and 90% points. Its count includes its share of the bonds, so a formally empty shell has one too.", "Energies are from the Fermi level, and states are counted down to −17 eV. A shell may have gaps between its marks, so its centre is a mean and needn't be a level. Weight in a distant band can pull a mark far out, and the centre too.", "Densities of states are of both spins, and are converged to about 5%, except beside narrow peaks and in dips. Those at the Fermi level are averaged over about 0.1 eV, so beside a steep edge they take in its tail.", "The rest of the states lies in shells that aren't named, such as most elements' outer s, or in no orbital, as between the atoms.", "These states are calculated without spin–orbit coupling, which would split Se 4p, Te 5p and Tl 6p."], "caution": "The crystal's structure or ground state is in some doubt; see the notes after the results.", "values": {"filled_shells": {"Tl 6s": {"electrons_per_atom": 1.8, "centre_eV": -4.96, "lower_mark_eV": -6.8, "upper_mark_eV": -1.2}, "Tl 6p": {"electrons_per_atom": 1.2, "centre_eV": null, "lower_mark_eV": null, "upper_mark_eV": -1.2}, "Te 5s": {"electrons_per_atom": 2.0, "centre_eV": -11.69, "lower_mark_eV": -14.8, "upper_mark_eV": -3.6}, "Te 5p": {"electrons_per_atom": 3.2, "centre_eV": null, "lower_mark_eV": null, "upper_mark_eV": -3.1}, "Se 4p": {"electrons_per_atom": 4.5, "centre_eV": -2.57, "lower_mark_eV": -5.9, "upper_mark_eV": -0.9}}, "states_at_the_fermi_level_per_eV_per_atom": 0.007, "mean_states_per_eV_per_atom_in_ranges_from_the_fermi_level": {"−1.5 to 0 eV": 0.53, "−0.3 to 0 eV": 0.029, "0 to 0.3 eV": 0.016, "0 to 1.5 eV": 0.26}, "shares_at_the_fermi_level_percent": {"Se 4p": 51, "Tl 6s": 17, "Te 5p": 15, "Tl 6p": 9, "Te 5s": 1, "the rest": 6}, "states_at_the_fermi_level_per_eV_per_atom_of_its_element": {"Tl 6s": 0.003, "Tl 6p": 0.001, "Te 5s": 0.001, "Te 5p": 0.009, "Se 4p": 0.008}}, "structure": {"cell": {"a": 13.799, "b": 4.157, "c": 10.702, "beta": 121.57}, "sites": [["Tl", "4i", 0.1774, 0, 0.7515], ["Tl", "4i", 0.4197, 0, 0.6011], ["Te", "2a", 0, 0, 0], ["Se", "4i", 0.1777, 0, 0.2943], ["Se", "4i", 0.3884, 0, 0.0575]], "relaxed_in": "r²SCAN+rVV10", "starting_structure": "a calculated one from the Alexandria database"}, "ground_state": {"method": "r²SCAN+rVV10", "program": "our DFT code", "energy_above_hull_meV_per_atom": 0, "magnetic_order": "none"}, "notes_on_the_results": {"notes": ["Part of Tl 6p lies far down, among the s bands, which pull its lower mark down to −13.1 eV, and can pull its centre too, which comes out at −4.24 eV, so neither is given as a value.", "Part of Te 5p lies far down, among the s bands, which pull its lower mark down to −9.9 eV, and can pull its centre too, which comes out at −4.86 eV, so neither is given as a value.", "Within 1.5 eV of the Fermi level the density of states, per eV and atom and averaged over about 0.1 eV, is highest (0.99) at −1.15 eV. It stays above half of that from −2.78 to −0.63 eV, which reaches beyond those 1.5 eV. Within 1.5 eV of the Fermi level it is lowest (0.006) at +0.05 eV.", "The remaining notes are on the crystal's structure and ground state.", "The ground state's bands, in r²SCAN+rVV10, touch or overlap only slightly, and that functional can close a real gap."]}, "run_times": {"this_property": ["Our DFT code, r²SCAN+rVV10 single point with density of states (9 atoms, 8×8×8 k-mesh, 17×17×17 k-mesh for the density of states): 3.1 min on 16 vCPUs (Intel Xeon)."]}}